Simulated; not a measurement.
{"material": "amorphous SiO₂/largely crystalline HfO₂ with an oxide layer of 75% Y and 25% Rb", "family": "dipole layers between amorphous silica and largely crystalline hafnia", "design": {"dopant": "Y", "codopant": "Rb", "share": 25}, "added_cations_1e14_per_cm2": {"Rb": 1.81, "Y": 5.44}, "method": "Learned potentials made this structure. NEP89 quenched the two films, and PET-MAD relaxed them, and then, with every mass set to 25 u, melted the middle of the stack at 5000 K, held it at 3200 K for 4.5 ps, cooled it to 1400 K in 9 ps and then to 100 K, and relaxed it. r²SCAN at 500 eV (PAW, Γ point, dipole correction) then relaxed it for up to 12 steps, towards 0.12 eV/Å. Atoms tagged 0 stayed where the potentials put them, and those tagged 2 moved as one body. The undoped stacks' and crystalline oxides' values were calculated beforehand in the DFT code, with the same PAW files. A threshold shift is the vacuum step of a blank, which is the same stack with a layer of HfO₂, less this stack's.", "check_against_measurements": "This method missed its check: for six elements, differences between mean shifts were 0.32 V off, where 0.25 was allowed and predicting no change gives 0.44. That supports a large change's direction, and not its size. The other quantities are unchecked. No measured shift was compared for Rb. Measured with Y alone, in other stacks: −0.14 V for 0.1 nm of its oxide, and −0.22 V for 0.7 nm (Zheng et al., IEEE Transactions on Electron Devices, 2022).", "limits": "There is no silicon channel, gate metal or fixed charge, and the layer was put at the interface by hand. The potentials have no explicit long-range electrostatics. PET-MAD's energies favour large dipoles more than r²SCAN's do, so it probably exaggerates differences between layers. The slab's free faces can set its gap. The melt's height is fixed by an assumed volume for each oxide, which the added thickness mostly repeats.", "note": "This is one small glass. Its step scatters from glass to glass by 0.6 to 1.2 V, depending on the layer, so only the mean of many is a prediction. A state's shares are as the DFT code divides it among the atoms, and another division would give other shares.", "zero_of_the_shifts": "The blank only adds HfO₂ to HfO₂, which should shift nothing, yet its vacuum step lies 0.26 ± 0.05 V from that of the stack with no layer, for an unknown cause. So the zero of these shifts is unsure by about that much, and those from the blank were mostly more negative than the measured ones.", "threshold_shift_of_all_cells_V": {"mean": -1.014, "standard_error": 0.09, "cells": 125, "mean_from_the_stack_with_no_layer": -0.749}, "r2SCAN": {"vacuum_step_hafnia_less_silica_eV": -0.727, "slab_gap_eV": 4.492, "highest_filled_state_shares": {"O": 0.95, "Si": 0.0, "Hf": 0.05, "Y": 0.0, "Rb": 0.0}, "lowest_empty_state_shares": {"O": 0.65, "Si": 0.11, "Hf": 0.03, "Y": 0.14, "Rb": 0.06}, "threshold_shift_V": -0.953, "largest_force_left_eV_per_angstrom": 0.078, "dopants": {"Rb": {"effective_coordination_number": 5.73, "oxygen_bond_angstrom": 2.911, "share_of_its_oxygens_on_Si": 0.92, "share_of_its_oxygens_on_Hf": 0.08}, "Y": {"effective_coordination_number": 4.24, "oxygen_bond_angstrom": 2.194, "share_of_its_oxygens_on_Si": 0.55, "share_of_its_oxygens_on_Hf": 0.45}}, "Si_O_Si_bridges": 42, "oxygens_on_one_Si": 12, "O_O_bonds": 0}, "structure_from_the_learned_potentials": {"cell_angstrom": [10.5, 10.5, 30.0], "elements": "O O Si O O Si O Si Si O O O Si O O O O O O O O O O Si O O O O O Si Si O Si Si O O O O Si O O O O Si Si O Si Si Si O O Si Si O Si O O O Si O O O Si O Si O O Si O O O Si O O Hf O O O Hf O Hf O O O O O O Hf O O Hf O O O O O Hf O Hf O Hf O Hf O Hf Hf O Hf Hf Hf O Hf O O Hf O O Hf O Hf O Hf O O O O O O O O Hf Hf O Hf O O O O Hf O Hf O O O O Y Rb Y O O Y O Y O Y O Y O O O O Rb", "tags": "101110010000011110111100011001100101111000100010100000101101001000011010121221211211122112111121122211222212222121212122112212211112111222211212111111111111111111", "positions_angstrom": [[6.449, 7.164, 11.315], [4.267, 9.809, 9.102], [2.055, 2.638, 10.813], [0.502, 3.775, 13.432], [0.613, 2.028, 11.442], [1.011, 0.326, 7.054], [6.202, 9.382, 7.181], [7.51, 1.638, 13.435], [4.406, 6.244, 7.523], [1.91, 1.123, 5.953], [3.037, 5.492, 7.914], [6.726, 3.792, 5.493], [10.164, 8.204, 6.942], [1.205, 6.84, 10.311], [9.222, 1.684, 13.306], [6.521, 8.558, 15.208], [9.018, 3.666, 11.602], [7.624, 4.59, 7.912], [2.135, 9.36, 10.693], [1.364, 9.066, 16.093], [2.73, 3.402, 12.068], [2.854, 1.329, 10.281], [8.337, 10.475, 8.172], [10.288, 6.881, 9.483], [7.386, 8.302, 9.22], [1.839, 3.754, 9.646], [8.423, 9.049, 11.661], [5.408, 3.419, 7.775], [9.9, 5.67, 8.477], [5.915, 9.586, 14.144], [10.256, 9.305, 16.225], [10.489, 1.35, 7.76], [3.357, 1.663, 6.48], [2.047, 7.84, 11.334], [8.288, 2.269, 6.84], [2.803, 4.86, 14.397], [3.6, 7.331, 11.507], [2.507, 2.232, 14.408], [7.791, 7.914, 10.727], [9.252, 4.658, 5.99], [2.946, 2.609, 7.76], [0.332, 9.541, 6.328], [7.119, 0.122, 13.72], [2.288, 4.052, 8.089], [7.985, 3.82, 6.521], [8.599, 2.178, 9.476], [7.846, 2.885, 10.735], [4.647, 9.438, 7.56], [2.808, 10.342, 9.614], [0.233, 6.815, 6.306], [1.908, 10.267, 8.278], [6.268, 4.406, 8.764], [8.918, 1.454, 8.078], [4.84, 5.424, 6.157], [2.195, 3.6, 13.631], [10.433, 8.205, 8.556], [5.308, 8.912, 12.791], [6.658, 3.87, 10.226], [7.622, 9.087, 7.835], [9.046, 6.845, 10.552], [4.16, 0.255, 6.707], [5.475, 5.844, 8.732], [10.116, 2.817, 12.475], [4.175, 7.852, 7.313], [10.364, 5.351, 6.945], [8.543, 8.26, 6.782], [1.026, 4.237, 7.088], [5.081, 7.398, 12.25], [5.156, 6.332, 13.43], [4.233, 2.712, 5.563], [7.11, 1.986, 11.872], [5.255, 3.833, 6.178], [8.183, 4.144, 20.437], [6.748, 0.685, 24.446], [6.993, 2.475, 20.41], [6.752, 4.185, 24.456], [1.497, 0.683, 24.447], [0.64, 9.369, 18.918], [2.793, 9.426, 24.078], [3.458, 9.459, 18.79], [7.079, 5.969, 20.362], [9.518, 2.433, 22.687], [5.668, 7.657, 20.813], [0.412, 4.21, 20.851], [8.601, 9.378, 18.974], [9.19, 7.685, 24.499], [6.796, 5.932, 22.495], [4.375, 4.216, 19.115], [5.846, 2.554, 18.761], [6.793, 9.435, 22.489], [1.841, 5.919, 20.37], [0.436, 0.643, 20.822], [2.977, 7.658, 20.536], [5.618, 4.217, 20.816], [6.798, 2.441, 22.493], [4.345, 7.51, 16.874], [9.704, 4.301, 19.084], [1.545, 5.929, 22.495], [2.795, 2.429, 24.08], [6.749, 7.686, 24.448], [7.09, 9.365, 20.298], [8.238, 1.006, 20.076], [8.045, 9.432, 24.073], [4.265, 9.428, 22.687], [0.131, 0.683, 22.973], [8.046, 2.431, 24.077], [5.794, 5.897, 18.787], [8.046, 5.932, 24.08], [2.794, 5.927, 24.082], [0.13, 7.682, 22.974], [3.938, 7.679, 24.505], [4.34, 0.889, 19.072], [3.943, 4.177, 24.507], [8.437, 6.101, 18.72], [5.379, 7.679, 22.977], [0.458, 7.648, 20.855], [4.268, 5.929, 22.694], [9.889, 0.557, 18.926], [1.497, 7.679, 24.45], [0.134, 4.182, 22.977], [2.939, 0.729, 20.568], [1.935, 9.435, 20.415], [9.19, 0.679, 24.498], [9.517, 9.433, 22.681], [4.758, 3.897, 16.623], [3.938, 0.674, 24.5], [1.548, 2.439, 22.493], [3.199, 2.546, 18.875], [3.233, 5.855, 18.774], [5.716, 0.627, 20.696], [4.434, 7.568, 19.039], [5.384, 4.181, 22.981], [9.663, 9.191, 14.709], [1.749, 2.476, 20.397], [2.947, 4.204, 20.655], [4.27, 2.432, 22.693], [1.544, 9.43, 22.491], [9.193, 4.18, 24.5], [5.379, 0.679, 22.975], [8.228, 7.654, 20.681], [9.753, 7.689, 19.18], [1.501, 4.182, 24.455], [0.33, 2.466, 18.945], [9.518, 5.932, 22.691], [0.486, 5.92, 18.829], [10.098, 9.674, 12.788], [0.656, 6.48, 15.052], [4.594, 5.819, 15.45], [6.824, 2.59, 14.57], [4.65, 10.408, 14.744], [3.411, 9.426, 16.442], [6.847, 5.708, 15.941], [4.373, 2.045, 15.354], [8.683, 3.324, 17.744], [6.974, 3.707, 16.64], [9.534, 7.992, 16.998], [7.217, 7.609, 16.978], [6.085, 8.865, 18.609], [9.878, 0.216, 16.943], [1.124, 8.094, 12.631], [4.192, 0.849, 17.092], [7.901, 5.8, 13.316]]}, "structure_after_r2SCAN": {"cell_angstrom": [10.5, 10.5, 30.0], "elements": "O O Si O O Si O Si Si O O O Si O O O O O O O O O O Si O O O O O Si Si O Si Si O O O O Si O O O O Si Si O Si Si Si O O Si Si O Si O O O Si O O O Si O Si O O Si O O O Si O O Hf O O O Hf O Hf O O O O O O Hf O O Hf O O O O O Hf O Hf O Hf O Hf O Hf Hf O Hf Hf Hf O Hf O O Hf O O Hf O Hf O Hf O O O O O O O O Hf Hf O Hf O O O O Hf O Hf O O O O Y Rb Y O O Y O Y O Y O Y O O O O Rb", "tags": "101110010000011110111100011001100101111000100010100000101101001000011010121221211211122112111121122211222212222121212122112212211112111222211212111111111111111111", "positions_angstrom": [[6.504, 7.037, 11.246], [4.267, 9.809, 9.102], [2.048, 2.598, 10.779], [0.555, 3.619, 13.438], [0.598, 1.994, 11.368], [1.011, 0.326, 7.054], [6.202, 9.382, 7.181], [7.54, 1.517, 13.359], [4.406, 6.244, 7.523], [1.91, 1.123, 5.953], [3.037, 5.492, 7.914], [6.726, 3.792, 5.493], [10.164, 8.204, 6.942], [1.236, 6.788, 10.23], [9.241, 1.588, 13.239], [6.642, 8.361, 14.99], [9.019, 3.637, 11.628], [7.624, 4.59, 7.912], [2.137, 9.299, 10.673], [1.479, 8.799, 15.832], [2.75, 3.32, 12.035], [2.853, 1.29, 10.268], [8.337, 10.475, 8.172], [10.288, 6.881, 9.483], [7.386, 8.302, 9.22], [1.84, 3.738, 9.637], [8.452, 9.009, 11.618], [5.408, 3.419, 7.775], [9.9, 5.67, 8.477], [5.994, 9.429, 13.994], [10.382, 9.064, 16.008], [10.489, 1.35, 7.76], [3.357, 1.663, 6.48], [2.099, 7.747, 11.262], [8.288, 2.269, 6.84], [2.908, 4.576, 14.424], [3.649, 7.239, 11.362], [2.55, 1.964, 14.286], [7.802, 7.872, 10.706], [9.252, 4.658, 5.99], [2.946, 2.609, 7.76], [0.332, 9.541, 6.328], [7.17, -0.003, 13.599], [2.288, 4.052, 8.089], [7.985, 3.82, 6.521], [8.599, 2.178, 9.476], [7.847, 2.878, 10.736], [4.647, 9.438, 7.56], [2.805, 10.309, 9.615], [0.233, 6.815, 6.306], [1.908, 10.267, 8.278], [6.268, 4.406, 8.764], [8.918, 1.454, 8.078], [4.84, 5.424, 6.157], [2.243, 3.379, 13.609], [10.433, 8.205, 8.556], [5.362, 8.799, 12.631], [6.666, 3.868, 10.222], [7.622, 9.087, 7.835], [9.069, 6.82, 10.55], [4.16, 0.255, 6.707], [5.475, 5.844, 8.732], [10.126, 2.742, 12.449], [4.175, 7.852, 7.313], [10.364, 5.351, 6.945], [8.543, 8.26, 6.782], [1.026, 4.237, 7.088], [5.114, 7.275, 12.139], [5.141, 6.216, 13.32], [4.233, 2.712, 5.563], [7.122, 1.922, 11.819], [5.255, 3.833, 6.178], [8.388, 3.86, 20.169], [6.966, 0.398, 24.207], [7.189, 2.21, 20.188], [6.969, 3.897, 24.217], [1.715, 0.396, 24.208], [0.833, 9.085, 18.665], [3.01, 9.138, 23.838], [3.631, 9.186, 18.597], [7.275, 5.683, 20.12], [9.736, 2.145, 22.448], [5.873, 7.375, 20.575], [0.611, 3.938, 20.602], [8.79, 9.115, 18.76], [9.407, 7.397, 24.26], [7.014, 5.644, 22.255], [4.553, 3.944, 18.857], [6.054, 2.273, 18.528], [7.011, 9.147, 22.25], [2.027, 5.642, 20.127], [0.64, 0.347, 20.576], [3.169, 7.377, 20.328], [5.827, 3.941, 20.568], [7.015, 2.154, 22.253], [4.503, 7.309, 16.689], [9.91, 4.022, 18.825], [1.763, 5.642, 22.255], [3.013, 2.141, 23.841], [6.967, 7.398, 24.208], [7.289, 9.094, 20.08], [8.447, 0.767, 19.835], [8.262, 9.144, 23.834], [4.483, 9.14, 22.448], [0.349, 0.395, 22.734], [8.263, 2.143, 23.838], [5.984, 5.631, 18.544], [8.263, 5.644, 23.84], [3.011, 5.639, 23.843], [0.348, 7.394, 22.734], [4.156, 7.391, 24.265], [4.538, 0.604, 18.89], [4.161, 3.89, 24.267], [8.614, 5.828, 18.471], [5.597, 7.392, 22.737], [0.653, 7.369, 20.607], [4.485, 5.642, 22.454], [10.083, 0.289, 18.707], [1.714, 7.391, 24.21], [0.352, 3.895, 22.738], [3.142, 0.451, 20.369], [2.116, 9.157, 20.18], [9.407, 0.392, 24.259], [9.734, 9.146, 22.442], [4.868, 3.687, 16.576], [4.155, 0.386, 24.261], [1.765, 2.151, 22.254], [3.396, 2.256, 18.67], [3.416, 5.6, 18.538], [5.932, 0.346, 20.481], [4.607, 7.304, 18.845], [5.602, 3.894, 22.742], [9.717, 8.995, 14.522], [1.951, 2.203, 20.162], [3.138, 3.938, 20.409], [4.487, 2.144, 22.454], [1.761, 9.142, 22.251], [9.41, 3.892, 24.261], [5.596, 0.392, 22.735], [8.424, 7.368, 20.441], [9.933, 7.413, 18.946], [1.718, 3.894, 24.216], [0.527, 2.186, 18.712], [9.735, 5.644, 22.451], [0.674, 5.652, 18.569], [10.212, 9.567, 12.664], [0.783, 6.2, 14.97], [4.705, 5.6, 15.348], [6.837, 2.434, 14.502], [4.726, 10.227, 14.604], [3.513, 9.194, 16.262], [6.939, 5.512, 15.756], [4.44, 1.863, 15.26], [8.916, 3.093, 17.44], [7.113, 3.534, 16.534], [9.665, 7.747, 16.765], [7.342, 7.414, 16.78], [6.253, 8.636, 18.404], [10.048, -0.024, 16.726], [1.196, 7.946, 12.574], [4.32, 0.592, 16.926], [8.045, 5.946, 13.307]]}, "run_times": ["melt and quench of 2 cells with the learned potential PET-MAD, 64 runs (162 atoms): 2,376 to 4,956 s each on 4 vCPUs (AMD EPYC, Intel Xeon).", "r²SCAN relaxation, 126 runs (162 atoms): 130 to 880 s each on 16 vCPUs (AMD EPYC, Intel Xeon).", "HSE06 single point, 4 runs (162 atoms): 788 to 1,684 s each on 16 vCPUs (Intel Xeon)."]}